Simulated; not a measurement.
{"formula": "Tl2SrTe2", "space_group": "R-3m", "property": "electric field gradients and quadrupole couplings", "method": {"name": "r²SCAN+rVV10", "program": "dft", "known_error": "In our tests on 74 crystals, 83 quadrupole couplings of various elements lay typically 10% from the measured ones, and within 25% four times in five, though small ones can be far off."}, "notes": ["The gradients are for atoms at rest. Vzz is the tensor's principal value of largest size. A coupling is the size of eQVzz/h, for the isotope's tabulated quadrupole moment Q (Stone, IAEA, INDC(NDS)-0833, 2021).", "Spin–orbit coupling is left out, which can move the gradients at and beside Tl and Te. In our tests it moved some heavy elements' by next to nothing, and Bi's in Bi₂Se₃ by over half.", "We haven't compared a gradient at Tl with measurement, so the known error doesn't cover it.", "The remaining notes are on the crystal's structure and ground state.", "The gap in r²SCAN+rVV10 is typically 20 to 30% too narrow, by our tests.", "With spin–orbit coupling a gap in r²SCAN+rVV10 is usually too narrow, so it needn't be nearer the real one than the gap without."], "structure": {"cell": {"a": 4.721, "c": 27.992}, "sites": [["Tl", "6c", 0, 0, 0.2033], ["Sr", "3a", 0, 0, 0], ["Te", "6c", 0, 0, 0.402]], "relaxed_in": "r²SCAN+rVV10", "starting_structure": "a calculated one from the Alexandria database"}, "values": {"sites": {"Tl": {"Vzz_1e21_V_per_m2": -1.2, "asymmetry": 0.0}, "Sr": {"Vzz_1e21_V_per_m2": 0.32, "asymmetry": 0.0, "Vzz_axis": "along c", "isotope": "87Sr", "quadrupole_coupling_size_MHz": 2.4, "highest_NQR_line_MHz": 0.399}, "Te": {"Vzz_1e21_V_per_m2": -3.36, "asymmetry": 0.0}}}, "ground_state": {"method": "r²SCAN+rVV10", "program": "dft", "energy_above_hull_meV_per_atom": 27, "magnetic_order": "none"}, "run_times": {"this_property": ["r²SCAN+rVV10 single point with electric field gradients (5 atoms, 256 k-points): 21 s on 4 vCPUs (Intel Xeon)."]}}